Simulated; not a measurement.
{"formula": "Sc2Te3", "space_group": "P2_1/m", "property": "phonon spectrum", "method": {"name": "harmonic phonons by finite displacements in r²SCAN+rVV10", "program": "The DFT code for the forces and phonopy 4.13 for the interpolation, with our own scripts for the force constants and sums", "known_error": "In our tests of r²SCAN on insulators without moments, the highest optical frequency at Γ, without any longitudinal shift, was typically 1.3% from the measured one (91 crystals) and the entropy at 298 K 1.2% (62), with nine in ten within about 6 and 4%, but one soft polar mode was 30% too low."}, "notes": ["The force constants are from frozen waves at 8 distinct wavevectors, on a superlattice that is at least 8 Å across.", "The LO–TO splitting is from Born charges and ε∞ found by perturbation theory with r²SCAN.", "The optical frequencies at Γ are without the shift of the longitudinal modes.", "On a superlattice under 10 Å across the displacements may be off by 5% or more, since it has few of the long waves on which they rest.", "The sums over the modes are given whether or not the crystal survives to each temperature, and leave out anharmonicity and thermal expansion.", "An instability between the calculated wavevectors could be missed, as could a weak one to a uniform strain.", "The Debye temperature is that of a Debye spectrum with the same mean frequency, and can lie far from the usual one, which rests on the sound waves.", "The dispersion's lines are in the reciprocal axes of the conventional cell, and run from Γ up to the wave that doubles the primitive cell. A point with * is interpolated, which is least sure for the lowest branches, and can make a real mode imaginary. At ζ = 0 the longitudinal modes have their shift for that direction. On a superlattice under 10 Å across, a low mode with * can be off by half or more, as one was in our test of HfVGe.", "Wavevectors q are in the reciprocal axes of the conventional cell.", "The values leave out spin–orbit coupling.", "The remaining notes are on the crystal's structure and ground state.", "The ground state's two gaps alone don't show whether spin–orbit coupling has inverted the bands.", "With spin–orbit coupling a gap in r²SCAN+rVV10 is usually too narrow, unless the bands are inverted, so it needn't be nearer the real one than the gap without."], "caution": "The crystal's structure or ground state is in some doubt; see the notes after the results.", "structure": {"cell": {"a": 7.201, "b": 4.113, "c": 10.368, "beta": 102.78}, "sites": [["Sc", "2e", 0.1324, 0.25, 0.1464], ["Sc", "2e", 0.2701, 0.25, 0.5102], ["Te", "2e", 0.5217, 0.25, 0.3256], ["Te", "2e", 0.748, 0.25, 0.0043], ["Te", "2e", 0.9657, 0.25, 0.6608]], "relaxed_in": "r²SCAN+rVV10", "starting_structure": "a calculated one from the Alexandria database"}, "values": {"has_imaginary_modes": false, "highest_frequency_cm-1": 276, "optical_frequencies_at_gamma_cm-1": [57, 58, 67, 71, 76, 79, 91, 91, 98, 99, 107, 110, 111, 130, 133, 166, 172, 175, 179, 182, 185, 188, 193, 244, 245, 264, 271], "highest_longitudinal_frequency_at_gamma_cm-1": 273, "frequencies_at_zone_boundary_cm-1": {"q = (0, 0, 1/2)": [28, 31, 40, 41, 50, 67, 75, 75, 77, 82, 94, 97, 99, 102, 110, 117, 132, 134, 166, 172, 174, 179, 182, 185, 199, 225, 237, 256, 261, 276], "q = (1/2, 0, 1/2)": [31, 32, 50, 58, 61, 62, 72, 73, 75, 83, 90, 96, 101, 102, 117, 118, 127, 129, 170, 170, 180, 182, 188, 193, 197, 208, 243, 249, 254, 261], "q = (1/2, 0, 0)": [40, 43, 47, 55, 61, 63, 69, 75, 75, 76, 89, 97, 100, 105, 118, 118, 126, 129, 170, 170, 180, 182, 184, 184, 220, 220, 233, 238, 261, 263], "q = (1/2, 1/2, 0)": [63, 63, 74, 74, 78, 78, 81, 81, 94, 94, 99, 99, 106, 106, 116, 116, 132, 132, 169, 169, 182, 182, 192, 192, 202, 202, 228, 228, 263, 263], "q = (1/2, 1/2, 1/2)": [63, 63, 73, 73, 76, 76, 79, 79, 95, 95, 101, 101, 105, 105, 117, 117, 131, 131, 170, 170, 183, 183, 187, 187, 198, 198, 248, 248, 251, 251], "q = (0, 1/2, 0)": [66, 66, 73, 73, 76, 76, 89, 89, 91, 91, 100, 100, 109, 109, 116, 116, 127, 127, 183, 183, 188, 188, 193, 193, 200, 200, 233, 233, 248, 248], "q = (0, 1/2, 1/2)": [67, 67, 69, 69, 80, 80, 87, 87, 92, 92, 98, 98, 109, 109, 118, 118, 127, 127, 180, 180, 185, 185, 196, 196, 209, 209, 225, 225, 251, 251]}, "dispersion_cm-1": {"(ζ, 0, 0)": {"ζ = 0": [0, 0, 0, 57, 58, 67, 71, 76, 79, 91, 91, 98, 99, 107, 110, 111, 130, 133, 166, 172, 179, 182, 182, 185, 193, 217, 245, 260, 264, 272], "ζ = 1/4*": [24, 26, 40, 55, 58, 65, 70, 75, 77, 85, 89, 97, 99, 107, 115, 117, 125, 133, 168, 172, 180, 182, 182, 185, 200, 222, 240, 253, 261, 267], "ζ = 1/2": [40, 43, 47, 55, 61, 63, 69, 75, 75, 76, 89, 97, 100, 105, 118, 118, 126, 129, 170, 170, 180, 182, 184, 184, 220, 220, 233, 238, 261, 263]}, "(0, ζ, 0)": {"ζ = 0": [0, 0, 0, 57, 58, 67, 71, 76, 79, 91, 91, 99, 99, 107, 110, 111, 130, 133, 166, 174, 175, 182, 185, 188, 193, 244, 245, 245, 264, 271], "ζ = 1/4*": [40, 46, 59, 69, 70, 74, 75, 87, 90, 96, 97, 101, 102, 107, 107, 112, 127, 127, 178, 179, 181, 185, 193, 197, 206, 227, 234, 243, 248, 250], "ζ = 1/2": [66, 66, 73, 73, 76, 76, 89, 89, 91, 91, 100, 100, 109, 109, 116, 116, 127, 127, 183, 183, 188, 188, 193, 193, 200, 200, 233, 233, 248, 248]}, "(0, 0, ζ)": {"ζ = 0": [0, 0, 0, 57, 58, 67, 71, 76, 79, 91, 91, 98, 99, 107, 111, 111, 130, 133, 166, 172, 175, 179, 182, 185, 193, 234, 245, 246, 264, 273], "ζ = 1/4*": [17, 18, 30, 50, 50, 70, 74, 76, 79, 84, 93, 97, 99, 104, 109, 116, 131, 133, 166, 172, 174, 179, 182, 185, 195, 232, 237, 254, 262, 275], "ζ = 1/2": [28, 31, 40, 41, 50, 67, 75, 75, 77, 82, 94, 97, 99, 102, 110, 117, 132, 134, 166, 172, 174, 179, 182, 185, 199, 225, 237, 256, 261, 276]}}, "density_of_states": {"bin_width_cm-1": 20, "percent_of_modes": [0, 2, 7, 15, 15, 14, 7, 0, 7, 13, 4, 6, 8, 1]}, "mean_frequency_cm-1": 136, "mean_frequency_by_element_cm-1": {"Sc": 188, "Te": 101}, "debye_temperature_of_the_mean_frequency_K": 261, "widest_gap_cm-1": 32, "branch_groups": [{"branches": 18, "range_cm-1": [0, 134], "kinetic_energy_percent": {"Te": 89, "Sc": 11}}, {"branches": 12, "range_cm-1": [166, 276], "kinetic_energy_percent": {"Sc": 84, "Te": 16}}], "zero_point_energy_meV_per_atom": 25.3, "vibrational_free_energy_meV_per_atom": {"50 K": 24, "100 K": 19, "200 K": -5, "298 K": -40, "600 K": -192, "1000 K": -453}, "vibrational_entropy_J_per_K_mol_atoms": {"50 K": 5.6, "100 K": 15.4, "200 K": 29.8, "298 K": 39.1, "600 K": 56.1, "1000 K": 68.8}, "isochoric_heat_capacity_J_per_K_mol_atoms": {"50 K": 10.0, "100 K": 18.0, "200 K": 22.7, "298 K": 23.9, "600 K": 24.7, "1000 K": 24.8}, "isochoric_specific_heat_at_298_K_J_per_g_K": 0.253, "mean_on_site_force_constant_N_per_m": {"Sc": 103, "Te": 91}, "rms_displacement_along_one_axis_at_298_K_Å": {"Sc": 0.102, "Te": 0.099}, "rms_displacement_along_one_axis_at_0_K_Å": {"Sc": 0.049, "Te": 0.039}, "rms_displacement_by_axis_at_298_K_Å": {"Sc": {"a": 0.108, "b": 0.1, "c": 0.1}, "Te": {"a": 0.097, "b": 0.097, "c": 0.102}}}, "ground_state": {"method": "r²SCAN+rVV10", "program": "dft", "energy_above_hull_meV_per_atom": 15, "magnetic_order": "none"}, "notes_on_the_results": {"notes": ["The zone's boundary is listed only where a wave doubles the cell. The softest mode there has 82% of its kinetic energy on Te and 18% on Sc, and moves the atoms mostly along a.", "The remaining notes are on the crystal's structure and ground state.", "The crystal lies 15 meV per atom above another structure of this formula, a measured one (COD 9008008) in space group Fddd.", "In r²SCAN+rVV10, a gap as narrow as this crystal's is often half the real one, or less."]}, "run_times": {"this_property": ["r²SCAN+rVV10 single point, 83 runs: from 12 s (10 atoms, 192 k-points) to 54 s (20 atoms, 96 k-points) on 16 vCPUs (AMD EPYC), summing to 51 min.", "r²SCAN DFPT permittivity and Born charges with their ground state (10 atoms, 120 k-points, further k-points of its own for the field's response): 1.9 min on 16 vCPUs (AMD EPYC).", "phonopy, phonon spectrum and thermal properties from given force constants (10 atoms): 2 s on 4 vCPUs (AMD EPYC).", "phonopy, phonon density of states from given force constants (10 atoms): 2 s on 4 vCPUs (AMD EPYC).", "phonopy, phonon dispersion from given force constants (10 atoms): 1 s on 4 vCPUs (AMD EPYC).", "Together these used 14 vCPU-hours."]}}